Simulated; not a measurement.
{"formula": "Sc2RuZn2", "space_group": "I4/mmm", "property": "surface energy and work function", "of": {"face": "(1 0 1)", "termination": "Sc, with Zn at 0.62 Å beneath it as cut"}, "method": {"name": "r²SCAN on a slab", "program": "dft", "known_error": "In our r²SCAN tests, work functions were 0.2 eV too low on average and up to 0.7 (37 faces of 16 crystals), and five elements' mean surface energies within 21% of measurement; compounds' are untested."}, "notes": ["The surface stress is rough: in our test on one face of a metal, it went from 0.8 to 1.9 N/m with the mesh and the thickness.", "The cut breaks 14.9 Sc–Ru (2.74 Å), 14.9 Sc–Zn (2.97 Å), 11.2 Sc–Sc (3.04 to 3.23 Å) and 7.5 Zn–Zn (2.62 Å) bonds per nm², for the two new faces together.", "The slab is bare and stoichiometric. A learned potential (PET-OMat) chose its cut and starting positions, from which r²SCAN relaxed it. A reconstruction may have been missed, and no other thickness was tried."], "values": {"surface_energy_J_per_m2": 1.84, "work_function_eV": 3.15, "tensile_surface_stress_averaged_over_directions_N_per_m": 1.5, "outer_atoms_move_out_from_slab_middle_A": {"Sc": 0.0}}, "structure": {"cell": {"a": 3.229, "c": 16.26}, "sites": [["Sc", "4e", 0, 0, 0.4066], ["Ru", "2a", 0, 0, 0], ["Zn", "4e", 0, 0, 0.2103]], "relaxed_in": "r²SCAN", "starting_structure": "a calculated one, made by putting other elements into a structure from the Materials Project or the Crystallography Open Database and relaxing it with the learned potential PET-OMat", "slab": {"atoms": 25, "thickness_A": 15.8, "surface_cell": {"a": 3.23, "b": 8.44, "gamma": 101.0}}}, "ground_state": {"method": "r²SCAN", "program": "dft", "energy_above_hull_meV_per_atom": 44, "magnetic_order": "none"}, "run_times": {"this_property": ["The learned potential PET-OMat, first guess at the structure, which DFT may not use (5 atoms): 10 s on 4 vCPUs (AMD EPYC).", "The learned potential PET-OMat, screening and relaxations of candidate slabs, 3 runs (at most 112 atoms): from 64 s (1 face) to 2.2 min (14 faces) on 16 vCPUs (Intel Xeon), summing to 4.6 min.", "r²SCAN relaxation in a fixed cell, 4 runs (cell with vacuum): from 18 s (10 atoms, 144 k-points, 5 steps) to 2.9 min (60 atoms, 24 k-points, 6 steps) on 16 vCPUs, summing to 5.5 min.", "r²SCAN single point, 4 runs: from 55 s (10 atoms, 289 k-points, cell with vacuum) to 1.8 min (5 atoms, 2,499 k-points) on 4 vCPUs (Intel Xeon), summing to 5.4 min.", "r²SCAN single point, 4 runs: from 22 s (10 atoms, 1,296 k-points) to 1.9 min (60 atoms, 54 k-points, cell with vacuum) on 16 vCPUs (AMD EPYC), summing to 3.7 min.", "Together these used 4.0 vCPU-hours.", "These runs were for 4 cuts of its faces together."]}}